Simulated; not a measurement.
{"formula": "YSc2Ag", "space_group": "Immm", "property": "electric field gradients and quadrupole couplings", "method": {"name": "r²SCAN", "program": "dft", "known_error": "In our tests on 74 crystals, 83 quadrupole couplings of various elements lay typically 10% from the measured ones, and within 25% four times in five, though small ones can be far off."}, "notes": ["The gradients are for atoms at rest. Vzz is the tensor's principal value of largest size. A coupling is the size of eQVzz/h, for the isotope's tabulated quadrupole moment Q (Stone, IAEA, INDC(NDS)-0833, 2021)."], "caution": "Some of these results are doubtful; see the notes after them.", "values": {"sites": {"Y": {"Vzz_1e21_V_per_m2": 4.52, "asymmetry": 0.01}, "Sc": {"Vzz_1e21_V_per_m2": 3.06, "asymmetry": 0.26, "Vzz_axis": "along b", "isotope": "45Sc", "quadrupole_coupling_size_MHz": 16.3, "highest_NQR_line_MHz": 3.46}, "Ag": {"Vzz_1e21_V_per_m2": -3.03, "asymmetry": 0.81}}}, "structure": {"cell": {"a": 3.519, "b": 5.131, "c": 10.876}, "sites": [["Y", "2a", 0, 0, 0], ["Sc", "4j", 0.5, 0, 0.2851], ["Ag", "2c", 0.5, 0.5, 0]], "relaxed_in": "r²SCAN", "starting_structure": "a calculated one from the Alexandria database"}, "ground_state": {"method": "r²SCAN", "program": "dft", "energy_above_hull_meV_per_atom": 62, "magnetic_order": "none"}, "notes_on_the_results": {"notes": ["At Y and Ag, a coarser mesh of k-points may change the gradient by up to a quarter, or by 0.04 × 10²¹ V/m² where it is small.", "Where the asymmetry is near 1, Vzz's sign and axis say little."]}, "run_times": {"this_property": ["r²SCAN single point with electric field gradients, 2 runs (4 atoms): 14 s (4,096 k-points) and 41 s (11,664 k-points) on 16 vCPUs (Intel Xeon)."]}}